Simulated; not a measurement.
{"formula": "LaRhSe", "space_group": "P3m1", "property": "band gap", "method": {"name": "HSE06, without phonons or spin–orbit coupling", "program": "dft", "known_error": "In our tests HSE06 closed several narrow gaps, of up to 0.3 eV, and an optical one of 0.75 eV. A zero can also be false where the real crystal has a lower symmetry."}, "notes": ["The calculation keeps the crystal's symmetry, so it could miss a gap that needs orbitals or charges to order, or atoms to pair."], "structure": {"cell": {"a": 4.361, "c": 3.925}, "sites": [["La", "1a", 0, 0, 0], ["Rh", "1b", "1/3", "2/3", 0.4748], ["Se", "1c", "2/3", "1/3", 0.5085]], "relaxed_in": "r²SCAN", "starting_structure": "a calculated one from the Alexandria database"}, "values": {"band_gap_eV": 0.0}, "ground_state": {"method": "r²SCAN", "program": "dft", "energy_above_hull_meV_per_atom": 110, "band_gap_eV": 0.0, "magnetic_order": "none"}, "run_times": {"this_property": ["HSE06 single point with band energies (3 atoms, 252 k-points, bands at 5 k-points): 17 s on 16 vCPUs (AMD EPYC).", "HSE06 single point (3 atoms, 252 k-points): 12 s on 16 vCPUs (AMD EPYC).", "Together these used 7.7 vCPU-minutes."]}}